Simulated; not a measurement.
{"formula": "LaAu4InAl2", "space_group": "R-3m", "property": "Bader charges", "method": {"name": "r²SCAN, with Bader's analysis of the density", "program": "our DFT code", "known_error": "In our tests on over 100 crystals, our DFT code's and VASP's mean charges of an element differed by 0.01 e in the median, and by about 0.3 e at most, in perchlorates, where our DFT code's match a calculation with all the electrons."}, "notes": ["Sites are numbered by element in the order of the structure's list, and are given only where an element's atoms differ by 0.05 e or more.", "A Bader charge is not an oxidation state: in a salt it's usually smaller, and in an alloy it also counts how the atoms share the space.", "Our own script averages the atoms' charges, and gives any maximum of the density on a bond between two like atoms of a non-metal or metalloid to those atoms.", "Electrons between the atoms, as in an electride, count as an atom's unless the density has a maximum there.", "The values leave out spin–orbit coupling."], "values": {"mean_charges_e": {"La": 1.71, "Au": -1.46, "In": 0.68, "Al": 1.73}, "charges_of_unlike_sites_e": {"Au1": -1.24, "Au2": -1.68}, "mean_basin_volumes_Å3": {"La": 21.9, "Au": 27.2, "In": 18.3, "Al": 8.7}}, "structure": {"cell": {"a": 4.373, "c": 30.158}, "sites": [["La", "3a", 0, 0, 0], ["Au", "6c", 0, 0, 0.1178], ["Au", "6c", 0, 0, 0.3974], ["In", "3b", 0, 0, 0.5], ["Al", "6c", 0, 0, 0.2456]], "relaxed_in": "r²SCAN", "starting_structure": "a calculated one from the Alexandria database"}, "ground_state": {"method": "r²SCAN", "program": "our DFT code", "energy_above_hull_meV_per_atom": 94, "magnetic_order": "none"}, "run_times": {"this_property": ["Our DFT code, r²SCAN single point with Bader charges (8 atoms, 675 k-points): 29 s on 4 vCPUs (Intel Xeon)."]}}